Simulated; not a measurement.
{"formula": "HfZr3Zn8", "space_group": "P3m1", "property": "magnetic ground state among collinear orders", "method": {"name": "r²SCAN", "program": "dft", "known_error": "On metals with no moment on V to Ni or in an f shell in our tests, it told rightly whether a magnet has a net moment or is an antiferromagnet in 4 of 7, gave moments to 7 of 18 that have no magnetic order, and made weak magnets' moments several times too large. Its competing phases and elements may have used any of our builds. Put on one zero, their energies agreed within 0.13 meV per atom in nine of ten, but about one magnetic run in fifty ended in another state."}, "notes": ["The moments are spins alone, and a site's is that within a sphere whose radius is about 0.4 of its atom's shortest bond.", "A label such as Zr1 counts that element's sites, in the structure's order.", "The values with spin–orbit coupling rest on a further run, with no atom moved and the spins started along c. All the others leave it out.", "r²SCAN can give a metal moments that are too large, or that the real one lacks, and can choose the wrong order."], "caution": "Some of these results are doubtful; see the notes after them.", "structure": {"cell": {"a": 5.214, "c": 8.39}, "sites": [["Hf", "1a", 0, 0, 0], ["Zr", "1a", 0, 0, 0.3674], ["Zr", "1b", "1/3", "2/3", 0.4994], ["Zr", "1b", "1/3", "2/3", 0.8677], ["Zn", "1c", "2/3", "1/3", 0.4332], ["Zn", "1c", "2/3", "1/3", 0.9335], ["Zn", "3d", 0.4955, 0.5045, 0.1824], ["Zn", "3d", 0.838, 0.162, 0.6845]], "relaxed_in": "r²SCAN", "starting_structure": "a calculated one from the Alexandria database"}, "values": {"magnetic_order": "ferromagnetic", "kind_of_order_is_decided_in_this_method": true, "net_moment_μB_per_formula_unit": 4.39, "magnetisation_T": 0.26, "site_moments_μB": {"Hf": 0.59, "Zr1": 0.73, "Zr2": 0.72, "Zr3": 0.7}, "spin_polarisation_at_fermi_level_percent": -30, "with_spin_orbit": {"sizes_of_spin_moments_μB": {"Hf": 0.61, "Zr": 0.74}, "net_spin_moment_μB_per_formula_unit": 4.61}, "without_it_on_the_same_k_points": {"sizes_of_spin_moments_μB": {"Hf": 0.61, "Zr": 0.74}, "net_spin_moment_μB_per_formula_unit": 4.63}, "list_of_orders": [{"order": "parallel spins", "energy_meV_per_magnetic_atom": 0}, {"order": "spins opposed in all of the Hf–Zr1 pairs at 3.08 Å, none of the Zr2–Zr3 pairs at 3.09 Å, none of the Zr1–Zr2 pairs at 3.21 Å and none at 6.12 Å (0.2 μB on Hf)", "energy_meV_per_magnetic_atom": 17.2}, {"order": "spins opposed in none of the Hf–Zr1 pairs at 3.08 Å, all of the Zr2–Zr3 pairs at 3.09 Å, none of the Zr1–Zr2 pairs at 3.21 Å and none at 6.12 Å", "energy_meV_per_magnetic_atom": 18.2}]}, "ground_state": {"method": "r²SCAN", "program": "dft", "energy_above_hull_meV_per_atom": 9}, "notes_on_the_results": {"notes": ["By their coarse meshes of k-points, the list's energies can be several meV off.", "The polarisation is averaged over about 0.1 eV, and is negative since it favours the minority spin.", "This is the lowest state found from 34 collinear starts. The list's distances and energies, per Hf or Zr atom, are from rougher runs with fewer k-points, on the structure relaxed from parallel spins. With the two compared states relaxed and with the full k-points, the best other state lies 17.2 meV per Hf or Zr atom higher. The list leaves out further states, from +19.9 up."]}}